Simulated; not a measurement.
{"material": "amorphous Hf₂Ta₂O₉ on monolayer MoS₂", "family": "amorphous insulators on monolayer channels", "design": {"channel": "MoS2", "host": "Ta", "guest": "Hf", "share": 0.5, "nitrogen": 0}, "what": "one periodic stack of amorphous Hf₂Ta₂O₉ and monolayer MoS₂, with two interfaces", "formula": "Hf16Mo12Ta16H8O76S24", "method": "A stack is periodic, with one perfect trigonal prismatic sheet of 12 formula units between the two faces of a film of the insulator. The film was melted and quenched alone by the learned potential PET-MAD, with every mass set to 25 u, and four hydrogens on each face, which extra anions balance (two H₂O in an oxide). Restraints kept it within 21 Å, the anions apart, and each hydrogen on an anion near its face. That potential, with D3's dispersion, laid the sheet on the film and set the stack's height. Then r²SCAN+rVV10 relaxed its atoms for up to about eight steps at Γ, and r²SCAN at one other k-point lined up the sheet and the film's middle by the potentials at their atoms. The insulator's edges are medians over 6 cells of the glass alone, which PET-MAD quenched and r²SCAN relaxed. They are from PBE0 with 1/ε∞ of exact exchange, in one snapshot of PET-MAD's zero-point and 300 K vibrations. The sheet is cut from the 2H crystal, as r²SCAN+rVV10 relaxes that. Its edges are the free sheet's in HSE06, each moved as spin–orbit coupling moves r²SCAN's. The code is our DFT code, but for the crystal, the spin–orbit shifts and the glass's ε∞, which are VASP's.", "check_against_measurements": {"summary": "This method failed its check, against 20 barriers for holes by photoemission on MoS₂ and WS₂ of one or more layers. A change of insulator was 1.31 eV off (root mean square), where 0.5 was allowed and predicting no change gives 1.28. The values were 1.0 eV off, and the worst, one each of TiO₂ and ZnO, 2.5 eV. Three changes of channel on silica were 0.95 eV off, against 0.57. Six conduction edges by internal photoemission were from 0.4 eV too low to 1.4 eV too high. These figures are from before hydrogen was tethered to the anions in the melt. The channel's gap, which the barrier for electrons subtracts, is unchecked, as are the density, the permittivity and the bonds.", "properties": {}}, "caveats": ["The barriers rest on the dipoles of the film's faces, which the potential and the assumed amount of hydrogen set, and the standard errors leave that out. The potential feels no long-range field, and nothing keeps a film unpolarised. So a stack's barriers are for the film's middle, between faces whose own can differ by 2 eV. An insulator that is grown on a sheet may meet it quite differently, and its screening of the sheet's gap isn't included.", "A stack has a gap if r²SCAN gives it over 0.3 eV at its one k-point. The others are averaged in, and the mean is unsound if they are the majority.", "By our own rule, a cell is partly crystallised if its cations' strongest Bragg peak is over half a perfect crystal's. Glassy ones have 0.15 to 0.4 of it, and some lie between.", "The hybrid's gaps of these glasses can miss those of real films by about 2 eV either way. Silica's is 9.9 eV against a measured 8.9 (Afanas'ev and Stesmans, 2000).", "The quick quench leaves defects in some films, such as molecules of water, or silicon with under four anions."], "against_photoemission": "This very pair wasn't compared. In the check's Hf₀.₆₄Al₀.₃₆O₁.₈₂ on multilayer MoS₂, the barrier for holes is 0.34 eV below one group's measured value. In the check's HfO₂ on multilayer MoS₂, the barrier for holes is 0.19 eV above the median of 2 series of measurements (whose values span 0.2 eV). This design may miss by another amount.", "this_stack": {"electron_barrier_ev": 1.63, "hole_barrier_ev": 2.158, "r2scan_gap_at_one_k_point_ev": 2.121}, "mean_of_all_stacks": {"electron_barrier_ev": 1.535, "hole_barrier_ev": 2.255, "percent_with_a_gap": 100.0}, "partly_crystallised": false, "strongest_bragg_peak_of_the_cations": 0.229, "closest_pair_across_without_hydrogen": {"atoms": "S–O", "angstrom": 2.98}, "hydrogens_on_no_anion": 0, "oxygens_with_two_or_more_hydrogens": 1, "quench_ps": 14.7, "structure_from_learned_potential": {"lattice_angstrom": [[11.0, 0.0, 0.0], [-5.5, 9.526, 0.0], [0.0, 0.0, 24.294]], "sites_fractional": [["Mo", 0.1701, 0.6666, 0.0615], ["S", 0.8368, 0.3327, 0.9987], ["S", 0.838, 0.334, 0.1265], ["Mo", 0.3371, 1.0, 0.0623], ["S", 0.0034, 0.6686, 0.9986], ["S", 0.0055, 0.6666, 0.1265], ["Mo", 0.1709, 0.1673, 0.0625], ["S", 0.8386, 0.8334, 0.0], ["S", 0.8368, 0.8334, 0.1269], ["Mo", 0.3374, 0.4999, 0.062], ["S", 0.0043, 0.1665, 0.9987], ["S", 0.0048, 0.1677, 0.1265], ["Mo", 0.5039, 0.8331, 0.0621], ["S", 0.1707, 0.4994, 0.998], ["S", 0.1711, 0.5009, 0.1258], ["Mo", 0.5034, 0.3335, 0.0624], ["S", 0.1703, 0.0002, 0.9988], ["S", 0.1719, 0.0014, 0.1268], ["Mo", 0.6697, 0.6665, 0.0627], ["S", 0.3372, 0.3332, 0.9983], ["S", 0.3367, 0.3343, 0.1261], ["Mo", 0.838, 0.0008, 0.0627], ["S", 0.504, 0.6666, 0.9982], ["S", 0.5027, 0.6666, 0.1261], ["Mo", 0.671, 0.1667, 0.0626], ["S", 0.3376, 0.8341, 0.9979], ["S", 0.3356, 0.8323, 0.1254], ["Mo", 0.8384, 0.5006, 0.0624], ["S", 0.5044, 0.1669, 0.9986], ["S", 0.5039, 0.1669, 0.1265], ["Mo", 0.0051, 0.8336, 0.0634], ["S", 0.6708, 0.5004, 0.9986], ["S", 0.6717, 0.5008, 0.1259], ["Mo", 0.004, 0.3331, 0.0623], ["S", 0.6714, 0.0006, 0.9985], ["S", 0.6712, 0.0002, 0.1261], ["Ta", 0.5005, 0.1348, 0.3407], ["O", 0.4846, 0.5973, 0.3776], ["O", 0.0904, 0.7482, 0.8024], ["O", 0.5287, 0.6317, 0.7001], ["Ta", 0.0377, 0.1249, 0.745], ["O", 0.777, 0.6896, 0.7558], ["O", 0.6388, 0.9459, 0.687], ["O", 0.8972, 0.9665, 0.4274], ["O", 0.0856, 0.7322, 0.3492], ["Hf", 0.4997, 0.5942, 0.4591], ["O", 0.0844, 0.9676, 0.6011], ["Ta", 0.892, 0.7918, 0.4722], ["Ta", 0.5596, 0.927, 0.755], ["O", 0.889, 0.762, 0.6469], ["O", 0.0705, 0.8602, 0.437], ["Hf", 0.514, 0.8222, 0.2917], ["Hf", 0.9227, 0.1011, 0.4919], ["O", 0.3871, 0.7856, 0.8089], ["Ta", 0.7904, 0.8125, 0.8197], ["Ta", 0.1167, 0.95, 0.3667], ["O", 0.1778, 0.5824, 0.7468], ["O", 0.4781, 0.9509, 0.3442], ["O", 0.6581, 0.4785, 0.6575], ["O", 0.0227, 0.2781, 0.7575], ["Ta", 0.8695, 0.618, 0.3168], ["Ta", 0.4882, 0.5094, 0.3125], ["O", 0.6725, 0.5393, 0.3274], ["O", 0.8971, 0.459, 0.7657], ["Ta", 0.7057, 0.6521, 0.6825], ["O", 0.8048, 0.2974, 0.6832], ["Ta", 0.2462, 0.1428, 0.5749], ["Ta", 0.2329, 0.7684, 0.7553], ["O", 0.339, 0.5698, 0.5144], ["O", 0.4836, 0.2677, 0.3892], ["Hf", 0.7084, 0.2846, 0.7598], ["O", 0.5468, 0.2383, 0.7109], ["Hf", 0.5673, 0.9408, 0.421], ["O", 0.1913, 0.8662, 0.6938], ["Hf", 0.8796, 0.935, 0.6111], ["Hf", 0.3223, 0.743, 0.5066], ["O", 0.3586, 0.7659, 0.4196], ["O", 0.9199, 0.1805, 0.3418], ["O", 0.0976, 0.1874, 0.5449], ["O", 0.8852, 0.6259, 0.2456], ["Hf", 0.696, 0.3307, 0.6266], ["O", 0.3507, 0.1005, 0.6266], ["O", 0.7977, 0.0505, 0.5728], ["Ta", 0.1938, 0.6503, 0.3746], ["Hf", 0.1387, 0.2686, 0.3712], ["O", 0.1905, 0.7464, 0.5641], ["O", 0.7417, 0.9206, 0.2664], ["O", 0.5643, 0.7989, 0.4778], ["Hf", 0.3445, 0.0856, 0.7068], ["Hf", 0.2037, 0.4118, 0.5787], ["O", 0.4896, 0.8467, 0.5807], ["Ta", 0.9653, 0.5214, 0.5116], ["O", 0.33, 0.3276, 0.5967], ["O", 0.3091, 0.6884, 0.3146], ["O", 0.8721, 0.4528, 0.339], ["O", 0.0174, 0.5886, 0.6579], ["O", 0.6411, 0.8265, 0.7856], ["Hf", 0.9158, 0.5782, 0.8314], ["O", 0.6826, 0.106, 0.7855], ["O", 0.1297, 0.6345, 0.4614], ["O", 0.6784, 0.7699, 0.623], ["O", 0.3021, 0.3579, 0.3185], ["O", 0.5049, 0.643, 0.2633], ["O", 0.4953, 0.9222, 0.2297], ["O", 0.0707, 0.0747, 0.3259], ["O", 0.9162, 0.8185, 0.3388], ["O", 0.0936, 0.351, 0.647], ["O", 0.3011, 0.3841, 0.432], ["O", 0.3313, 0.5901, 0.622], ["O", 0.5551, 0.2039, 0.2737], ["O", 0.5097, 0.4254, 0.4894], ["O", 0.2211, 0.1557, 0.7367], ["O", 0.8379, 0.6968, 0.8605], ["O", 0.511, 0.3981, 0.2409], ["O", 0.1084, 0.4533, 0.3703], ["O", 0.6956, 0.3953, 0.8281], ["Hf", 0.8743, 0.3116, 0.3883], ["O", 0.004, 0.2547, 0.439], ["O", 0.9355, 0.6872, 0.5229], ["O", 0.1931, 0.1288, 0.4127], ["O", 0.9507, 0.9887, 0.8023], ["O", 0.8225, 0.4399, 0.5702], ["Ta", 0.4864, 0.7424, 0.6487], ["O", 0.7297, 0.0819, 0.4765], ["O", 0.3242, 0.1334, 0.5083], ["Ta", 0.616, 0.0189, 0.5455], ["O", 0.9395, 0.0418, 0.6828], ["O", 0.6517, 0.8746, 0.3627], ["O", 0.3991, 0.9805, 0.7614], ["O", 0.2942, 0.0206, 0.3372], ["Hf", 0.0223, 0.4341, 0.6995], ["O", 0.8557, 0.4111, 0.4558], ["O", 0.7169, 0.6651, 0.4479], ["O", 0.6009, 0.1554, 0.5822], ["O", 0.6643, 0.1645, 0.3861], ["O", 0.9885, 0.5145, 0.8882], ["O", 0.7119, 0.8386, 0.8857], ["O", 0.4625, 0.9661, 0.492], ["O", 0.8849, 0.905, 0.5282], ["O", 0.0499, 0.4255, 0.5401], ["Hf", 0.0785, 0.7687, 0.6231], ["Hf", 0.8536, 0.9723, 0.3389], ["Ta", 0.3785, 0.2702, 0.4494], ["O", 0.3919, 0.7927, 0.7015], ["H", 0.5281, 0.3181, 0.2503], ["H", 0.5907, 0.4613, 0.2184], ["H", 0.5102, 0.0165, 0.2306], ["H", 0.7708, 0.9414, 0.2287], ["H", 0.0563, 0.5096, 0.9114], ["H", 0.3847, 0.6985, 0.8167], ["H", 0.6246, 0.3757, 0.8551], ["H", 0.7318, 0.8086, 0.9203]]}, "structure_after_r2scan": {"lattice_angstrom": [[11.0, 0.0, 0.0], [-5.5, 9.526, 0.0], [0.0, 0.0, 24.294]], "sites_fractional": [["Mo", 0.1633, 0.7198, 0.0628], ["S", 0.8301, 0.3864, 0.9995], ["S", 0.8304, 0.386, 0.128], ["Mo", 0.3302, 0.0528, 0.0626], ["S", 0.9966, 0.7204, 0.9992], ["S", 0.9984, 0.7193, 0.1282], ["Mo", 0.1637, 0.2196, 0.0634], ["S", 0.8309, 0.8855, 0.0015], ["S", 0.8301, 0.8862, 0.1283], ["Mo", 0.3305, 0.553, 0.0628], ["S", 0.9967, 0.2194, 0.9992], ["S", 0.9977, 0.2205, 0.128], ["Mo", 0.4971, 0.8863, 0.063], ["S", 0.1631, 0.5525, 0.9987], ["S", 0.1642, 0.5536, 0.1273], ["Mo", 0.4969, 0.386, 0.0632], ["S", 0.1628, 0.0524, 0.999], ["S", 0.1655, 0.0538, 0.128], ["Mo", 0.6623, 0.7184, 0.064], ["S", 0.3303, 0.3858, 0.9988], ["S", 0.3303, 0.3869, 0.1273], ["Mo", 0.8306, 0.054, 0.0639], ["S", 0.4978, 0.7197, 0.9987], ["S", 0.4956, 0.7195, 0.1274], ["Mo", 0.6642, 0.2197, 0.0632], ["S", 0.3305, 0.8862, 0.9984], ["S", 0.3297, 0.8863, 0.1267], ["Mo", 0.8311, 0.5533, 0.0637], ["S", 0.4977, 0.22, 0.9987], ["S", 0.4968, 0.2184, 0.127], ["Mo", 0.9985, 0.8862, 0.0643], ["S", 0.6642, 0.5531, 0.9993], ["S", 0.6635, 0.5521, 0.1279], ["Mo", 0.9968, 0.3862, 0.0634], ["S", 0.6647, 0.0533, 0.9989], ["S", 0.6633, 0.0532, 0.1275], ["Ta", 0.4899, 0.1115, 0.3373], ["O", 0.4697, 0.5766, 0.3725], ["O", 0.0771, 0.7378, 0.7924], ["O", 0.5469, 0.6241, 0.7017], ["Ta", 0.0654, 0.1132, 0.7345], ["O", 0.799, 0.6842, 0.7568], ["O", 0.6443, 0.9373, 0.7027], ["O", 0.8952, 0.9336, 0.4227], ["O", 0.0726, 0.7, 0.3498], ["Hf", 0.4921, 0.5668, 0.4535], ["O", 0.1025, 0.9132, 0.5893], ["Ta", 0.8772, 0.7501, 0.4661], ["Ta", 0.5465, 0.9076, 0.7681], ["O", 0.9028, 0.7418, 0.6436], ["O", 0.0673, 0.837, 0.4363], ["Hf", 0.5057, 0.7958, 0.2908], ["Hf", 0.9162, 0.0609, 0.4878], ["O", 0.3702, 0.7771, 0.8159], ["Ta", 0.8002, 0.8249, 0.8214], ["Ta", 0.1058, 0.9303, 0.3673], ["O", 0.192, 0.5605, 0.7701], ["O", 0.4752, 0.9315, 0.3409], ["O", 0.6785, 0.4706, 0.6618], ["O", 0.0344, 0.2479, 0.7635], ["Ta", 0.8578, 0.5877, 0.3199], ["Ta", 0.4731, 0.4831, 0.3084], ["O", 0.6607, 0.5212, 0.3228], ["O", 0.9056, 0.4299, 0.7791], ["Ta", 0.7245, 0.6475, 0.6854], ["O", 0.8391, 0.3003, 0.6899], ["Ta", 0.247, 0.1041, 0.5668], ["Ta", 0.2213, 0.7408, 0.7501], ["O", 0.3381, 0.5462, 0.5128], ["O", 0.4722, 0.2542, 0.3798], ["Hf", 0.7162, 0.2664, 0.7612], ["O", 0.5736, 0.2127, 0.7009], ["Hf", 0.5566, 0.9225, 0.4191], ["O", 0.211, 0.8632, 0.684], ["Hf", 0.9116, 0.9194, 0.6015], ["Hf", 0.3273, 0.7206, 0.5035], ["O", 0.3415, 0.7621, 0.4192], ["O", 0.8985, 0.1506, 0.3485], ["O", 0.063, 0.0941, 0.5467], ["O", 0.8832, 0.5737, 0.2504], ["Hf", 0.7379, 0.3387, 0.6324], ["O", 0.3688, 0.0948, 0.6184], ["O", 0.805, 0.0287, 0.5667], ["Ta", 0.1826, 0.6239, 0.3742], ["Hf", 0.1266, 0.2473, 0.3703], ["O", 0.178, 0.6904, 0.5623], ["O", 0.7308, 0.8987, 0.2651], ["O", 0.5422, 0.7661, 0.4731], ["Hf", 0.3621, 0.0691, 0.6992], ["Hf", 0.2306, 0.4219, 0.5871], ["O", 0.5215, 0.8749, 0.5933], ["Ta", 0.9861, 0.4985, 0.5184], ["O", 0.3056, 0.2922, 0.5825], ["O", 0.3007, 0.6629, 0.3159], ["O", 0.8497, 0.4293, 0.3564], ["O", 0.0865, 0.6098, 0.6887], ["O", 0.6241, 0.7979, 0.8002], ["Hf", 0.8954, 0.583, 0.8224], ["O", 0.6648, 0.089, 0.7978], ["O", 0.1296, 0.5917, 0.4626], ["O", 0.7092, 0.7851, 0.6324], ["O", 0.2857, 0.3351, 0.3159], ["O", 0.4912, 0.6164, 0.259], ["O", 0.4815, 0.8913, 0.2291], ["O", 0.0587, 0.0554, 0.3253], ["O", 0.9114, 0.7949, 0.3351], ["O", 0.1428, 0.3678, 0.661], ["O", 0.2974, 0.3643, 0.4293], ["O", 0.3753, 0.606, 0.6176], ["O", 0.5463, 0.1753, 0.2698], ["O", 0.508, 0.4008, 0.4845], ["O", 0.2517, 0.1504, 0.7307], ["O", 0.8099, 0.6903, 0.8624], ["O", 0.4963, 0.3681, 0.2386], ["O", 0.0911, 0.4245, 0.3703], ["O", 0.6763, 0.4003, 0.8084], ["Hf", 0.8589, 0.2809, 0.3989], ["O", 0.005, 0.229, 0.4429], ["O", 0.9153, 0.6336, 0.5094], ["O", 0.1831, 0.1085, 0.412], ["O", 0.9644, 0.9617, 0.7818], ["O", 0.9072, 0.4969, 0.597], ["Ta", 0.5175, 0.7538, 0.6553], ["O", 0.7291, 0.0538, 0.4711], ["O", 0.3283, 0.1056, 0.4999], ["Ta", 0.6338, 0.0238, 0.5457], ["O", 0.9853, 0.0495, 0.6668], ["O", 0.6424, 0.8519, 0.3632], ["O", 0.3928, 0.9602, 0.7594], ["O", 0.2827, 0.9955, 0.3375], ["Hf", 0.0522, 0.4181, 0.7194], ["O", 0.8531, 0.3627, 0.4736], ["O", 0.7043, 0.6344, 0.4364], ["O", 0.6581, 0.1904, 0.5749], ["O", 0.6442, 0.1442, 0.39], ["O", 0.9604, 0.544, 0.89], ["O", 0.8182, 0.9436, 0.8796], ["O", 0.4687, 0.9462, 0.4966], ["O", 0.8463, 0.8422, 0.5235], ["O", 0.0557, 0.3881, 0.5499], ["Hf", 0.0756, 0.7232, 0.6246], ["Hf", 0.8425, 0.947, 0.3373], ["Ta", 0.3754, 0.2491, 0.444], ["O", 0.3968, 0.7635, 0.7094], ["H", 0.5172, 0.2903, 0.2477], ["H", 0.5747, 0.4342, 0.2161], ["H", 0.5044, 0.9884, 0.2277], ["H", 0.7565, 0.9144, 0.2268], ["H", 0.0195, 0.5046, 0.8968], ["H", 0.355, 0.6857, 0.8261], ["H", 0.5919, 0.4008, 0.8182], ["H", 0.8304, 0.9345, 0.9188]]}, "definitions": "The barrier for holes is the channel's valence edge less the insulator's, and that for electrons is the insulator's conduction edge less the channel's. By our own rule, the glass's valence edge passes over one filled level for every 20 anions, which in oxides usually puts it 0.2 to 0.7 eV under the highest, and with nitrogen can put it further. Its conduction edge passes over up to as many empty levels that are spread over fewer than ten atoms.", "run_times": ["r²SCAN and HSE06 on the channel in our DFT code, 2 runs (3 to 12 atoms): 8 to 30 s each on 16 vCPUs (AMD EPYC, Intel Xeon).", "melt, quench and vibrations of the glass with PET-MAD, 6 runs (104 atoms): 1,534 to 1,599 s each on 4 vCPUs (AMD EPYC).", "r²SCAN relaxation of the glass in our DFT code, 6 runs (104 atoms): 231 to 659 s each on 16 vCPUs (AMD EPYC, Intel Xeon).", "levels of the glass in our DFT code, once with HSE06 and twice with dielectric-dependent PBE0, 6 runs (104 atoms): 315 to 992 s each on 16 vCPUs (AMD EPYC, Intel Xeon).", "melt and quench of the film with PET-MAD, 16 runs (116 atoms): 1,601 to 2,113 s each on 4 vCPUs (AMD EPYC).", "relaxation of the sheet on the film with PET-MAD and D3, 16 runs (152 atoms): 332 to 629 s each on 4 vCPUs (AMD EPYC).", "r²SCAN+rVV10 relaxation of the stack in our DFT code, 16 runs (152 atoms): 73 to 117 s each on 16 vCPUs (AMD EPYC)."]}